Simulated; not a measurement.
{"formula": "Li3Ga(BO3)2", "space_group": "P-1", "property": "orbital make-up of the electronic states", "method": {"name": "r²SCAN, with Löwdin's projections of the states", "program": "our DFT code", "known_error": "In our tests on 61 crystals, our DFT code and VASP agreed within 0.05 eV on a centre and 1 point on a share nine times in ten, but another choice of orbitals often changes a share by 10 to 60% of itself, and typically moves a centre by 0.1 eV, or by 0.3 for an early metal's d and 0.7 for a metal's p."}, "notes": ["Our DFT code projects the states on free atoms' orbitals, made orthogonal by Löwdin's method, and our own script averages over energy, so counts and shares are approximate.", "A shell's centre is the mean energy of the middle 80% of its filled states, over all its element's atoms, and its marks are the means around their 10% and 90% points. Its count includes its share of the bonds, so a formally empty shell has one too.", "What a shell has below the lowest energy that is counted, as in the 2s bands of N, O and F, is left out, so its count can be short.", "Energies are from the valence-band top, and states are counted down to −12 eV, or −17 for Ga 4s. A shell may have gaps between its marks, so its centre is a mean and needn't be a level. Weight in a distant band can pull a mark far out, and the centre too.", "The shares of the highest filled and the lowest empty state are means over any states that are degenerate with them. Those within 0.3 eV can differ, since a flatter band nearby can outweigh that state.", "The remaining notes are on the crystal's structure and ground state.", "The gap in r²SCAN is typically 20 to 30% too narrow, by our tests."], "caution": "Some of these results are doubtful; see the notes after them.", "values": {"filled_shells": {"Ga 4s": {"electrons_per_atom": 0.5, "centre_eV": -6.5, "lower_mark_eV": -7.4, "upper_mark_eV": -2.7}, "Ga 4p": {"electrons_per_atom": 0.8, "centre_eV": -4.23, "lower_mark_eV": -6.0, "upper_mark_eV": -1.7}, "B 2p": {"electrons_per_atom": 1.0, "centre_eV": -4.17, "lower_mark_eV": -5.7, "upper_mark_eV": -2.3}, "O 2p": {"electrons_per_atom": 5.0, "centre_eV": -2.6, "lower_mark_eV": -5.8, "upper_mark_eV": -0.5}}, "shares_within_0.3_eV_of_the_valence_band_top_percent": {"O 2p": 96, "B 2p": 1, "the rest": 2}, "shares_within_0.3_eV_of_the_conduction_band_bottom_percent": {"Ga 4s": 20, "O 2p": 9, "B 2p": 2, "Ga 4p": 1, "the rest": 67}, "shares_of_the_highest_filled_state_percent": {"O 2p": 96, "B 2p": 1, "the rest": 2}, "shares_of_the_lowest_empty_state_percent": {"Ga 4s": 19, "O 2p": 7, "B 2p": 2, "Ga 4p": 1, "the rest": 72}}, "structure": {"cell": {"a": 4.924, "b": 6.202, "c": 7.895, "alpha": 74.67, "beta": 90.84, "gamma": 90.46}, "sites": [["Li", "2i", 0.1761, 0.5335, 0.26], ["Li", "2i", 0.1659, 0.2425, 0.6085], ["Li", "2i", 0.3223, 0.4021, 0.9259], ["Ga", "2i", 0.3541, 0.0512, 0.2688], ["B", "2i", 0.1613, 0.8248, 0.9105], ["B", "2i", 0.3408, 0.6742, 0.5703], ["O", "2i", 0.1217, 0.1737, 0.0902], ["O", "2i", 0.2063, 0.5111, 0.6832], ["O", "2i", 0.2236, 0.7833, 0.4078], ["O", "2i", 0.2995, 0.6684, 0.0305], ["O", "2i", 0.2895, 0.9857, 0.778], ["O", "2i", 0.3894, 0.2661, 0.3985]], "relaxed_in": "r²SCAN", "starting_structure": "a calculated one from the Materials Project"}, "ground_state": {"method": "r²SCAN", "program": "our DFT code", "energy_above_hull_meV_per_atom": 14, "magnetic_order": "none"}, "notes_on_the_results": {"notes": ["The rest of the states lies in shells that aren't named, such as most elements' outer s, or in no orbital, as between the atoms. At the conduction-band bottom it is so large that the named shells are a poor description. Most metals' empty p shells aren't projected on, so their neighbours' counts and shares take in part of that weight.", "The remaining notes are on the crystal's structure and ground state.", "The crystal's relaxation moved far from the starting structure."]}, "run_times": {"this_property": ["Our DFT code, r²SCAN single point with density of states (24 atoms, 100 k-points, 880-point k-mesh for the density of states): 42 s on 16 vCPUs (AMD EPYC)."]}}